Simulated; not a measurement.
{"formula": "ZrGa2Al", "space_group": "P4/mmm", "property": "Bader charges", "method": {"name": "r²SCAN, with Bader's analysis of the density", "program": "our DFT code", "known_error": "In our tests on over 100 crystals, our DFT code's and VASP's mean charges of an element differed by 0.01 e in the median, and by about 0.3 e at most, in perchlorates, where our DFT code's match a calculation with all the electrons."}, "notes": ["A Bader charge is not an oxidation state: in a salt it's usually smaller, and in an alloy it also counts how the atoms share the space.", "Our own script averages the atoms' charges, and gives any maximum of the density on a bond between two like atoms of a non-metal or metalloid to those atoms.", "Electrons between the atoms, as in an electride, count as an atom's unless the density has a maximum there."], "caution": "The crystal's structure or ground state is in some doubt; see the notes after the results.", "structure": {"cell": {"a": 4.122, "c": 4.005}, "sites": [["Zr", "1a", 0, 0, 0], ["Ga", "2e", 0, 0.5, 0.5], ["Al", "1c", 0.5, 0.5, 0]], "relaxed_in": "r²SCAN", "starting_structure": "a calculated one from the Alexandria database"}, "values": {"mean_charges_e": {"Zr": 1.14, "Ga": -0.73, "Al": 0.31}, "mean_basin_volumes_Å3": {"Zr": 15.3, "Ga": 19.0, "Al": 14.7}}, "ground_state": {"method": "r²SCAN", "program": "our DFT code", "energy_above_hull_meV_per_atom": 75, "magnetic_order": "none"}, "notes_on_the_results": {"notes": ["The remaining notes are on the crystal's structure and ground state.", "The crystal lies 75 meV per atom above another structure of this formula, one from our own calculations in space group I4/mmm."]}, "run_times": {"this_property": ["Our DFT code, r²SCAN single point with Bader charges (4 atoms, 3,168 k-points): 26 s on 4 vCPUs (Intel Xeon)."]}}